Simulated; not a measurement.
{"formula": "Cu3Fe4V6O24", "space_group": "P-1", "property": "magnetic ordering temperature, exchange couplings and magnons", "method": {"name": "r²SCAN+U (U = 3 eV on Cu, 2.5 eV on Fe and 1 eV on V) fit to collinear orders' energies, with a classical Monte Carlo", "program": "The DFT code and UppASD 6.0.2", "known_error": "On oxides and fluorides with a U it was mostly too low, and came within a quarter of the measured ordering temperature for 7 of 9 in our first test but only 1 of 11 in a second, where it gave 0.1 to 2 times the measured one, and it was far too high for a ferromagnetic iodide."}, "notes": ["These values belong to the calculated collinear order, which may well not be the real one, and another order would have others.", "The couplings are from the energies of collinear orders, with the relaxed crystal held. 24 runs were made, in cells of up to 74 atoms. The k-meshes have 12 to 36 points.", "Without a U, this fit gave KCuF₃ five times its measured temperature, so with spins on Cu its temperatures may be far too high.", "The model leaves out anisotropy, which can hold a collinear order against a small gain.", "The Curie–Weiss temperature is much rougher than an ordering temperature, and can have the wrong sign where couplings compete.", "A coupling's neighbours are the number of such pairs that an atom of its first site has, on average.", "With a U the couplings and magnons may still be too strong. Classical spins order too low, which can hide that in the temperature.", "An element's sites are numbered as they come in the structure.", "The remaining notes are on the crystal's structure and ground state.", "In our tests on ten oxides and oxychlorides of divalent Cu, the gap in r²SCAN with a U missed measured ones by 0.4 eV on average, and was from 1.0 too narrow to 0.4 too wide.", "r²SCAN+U can choose the wrong magnetic order, or give one to a crystal that really has none.", "Where Cu is beyond divalent, the gap and the moments can be false: r²SCAN with a U gave both to LaCuO₃, whose films are paramagnetic metals (Wang et al., arXiv:2504.07369, 2025)."], "caution": "Some of these results are doubtful; see the notes after them.", "structure": {"cell": {"a": 6.575, "b": 8.037, "c": 9.766, "alpha": 106.22, "beta": 103.91, "gamma": 102.19}, "sites": [["Cu", "1a", 0, 0, 0], ["Cu", "2i", 0.2766, 0.7916, 0.2886], ["Fe", "2i", 0.0432, 0.7061, 0.5108], ["Fe", "2i", 0.3797, 0.4477, 0.1094], ["V", "2i", 0.1083, 0.6037, 0.8364], ["V", "2i", 0.2213, 0.1548, 0.7709], ["V", "2i", 0.4097, 0.2309, 0.377], ["O", "2i", 0.0044, 0.2126, 0.6693], ["O", "2i", 0.0754, 0.5579, 0.6459], ["O", "2i", 0.1252, 0.5209, 0.149], ["O", "2i", 0.1293, 0.8183, 0.92], ["O", "2i", 0.1835, 0.9385, 0.6853], ["O", "2i", 0.2088, 0.1915, 0.955], ["O", "2i", 0.2355, 0.2796, 0.4731], ["O", "2i", 0.2996, 0.0153, 0.2532], ["O", "2i", 0.3312, 0.5379, 0.9246], ["O", "2i", 0.3413, 0.7373, 0.49], ["O", "2i", 0.44, 0.3671, 0.2724], ["O", "2i", 0.4757, 0.2694, 0.7699]], "relaxed_in": "r²SCAN+U (U = 3 eV on Cu, 2.5 eV on Fe and 1 eV on V)", "starting_structure": "a measured one from the Crystallography Open Database"}, "values": {"neel_temperature_K": null, "mean_field_temperature_K": null, "curie_weiss_temperature_K": -47, "model_keeps_the_order": false, "magnon_bandwidth_meV": null, "mean_spins_with_what_they_induce_μB": {"Cu1": 1.0, "Cu2": 1.0, "Fe1": 5.0, "Fe2": 5.0}, "chief_couplings": [{"pair": "Cu2–Fe1", "distance_Å": 3.09, "neighbours": 1, "spins": "opposed", "J_meV": 2.0}, {"pair": "Cu2–Fe1", "distance_Å": 4.89, "neighbours": 1, "spins": "opposed", "J_meV": 0.6}, {"pair": "Cu2–Fe1", "distance_Å": 5.2, "neighbours": 1, "spins": "parallel", "J_meV": 0.7}, {"pair": "Cu2–Fe2", "distance_Å": 3.13, "neighbours": 1, "spins": "opposed", "J_meV": 0.9}, {"pair": "Cu2–Fe2", "distance_Å": 4.66, "neighbours": 1, "spins": "opposed", "J_meV": -1.9}, {"pair": "Cu2–Fe2", "distance_Å": 5.08, "neighbours": 1, "spins": "parallel", "J_meV": -0.7}, {"pair": "Fe2–Fe2", "distance_Å": 3.14, "neighbours": 1, "spins": "opposed", "J_meV": -3.5}, {"pair": "Fe1–Fe1", "distance_Å": 3.18, "neighbours": 1, "spins": "opposed", "J_meV": -5.1}, {"pair": "Cu1–Fe2", "distance_Å": 3.62, "neighbours": 2, "spins": "opposed", "J_meV": -14.5}, {"pair": "Fe1–Fe2", "distance_Å": 4.7, "neighbours": 1, "spins": "opposed", "J_meV": -3.9}, {"pair": "Fe1–Fe2", "distance_Å": 5.11, "neighbours": 1, "spins": "parallel", "J_meV": -1.7}]}, "ground_state": {"method": "r²SCAN+U", "program": "dft", "energy_above_hull_meV_per_atom": 0, "magnetic_order": "antiferromagnetic"}, "notes_on_the_results": {"notes": ["They are fitted to E = −Σ J e·e over pairs of unit vectors, so a positive J favours parallel spins. There are 16 couplings, out to 5.2 Å, which take in those of longer bonds. Of the couplings, 5 are too small to tell from none, and taken as none. The fit misses the energies by 0.27 meV per spin, where those energies span 14 meV per spin. So large a misfit could hide weak couplings that matter, so the results are rough. One of the orders lies 0.85 meV per spin below the calculated order.", "All of one atom's couplings add up to: Cu1 +29.0, Cu2 −1.56, Fe1 +5.33, Fe2 +20.6 meV. In such a sum each counts as positive where it favours this order. In the model, parallel spins lie 12 meV per spin above this order, with the structure held.", "Cooled in UppASD, the model ends in a spiral or canted state, 1.9 meV per spin below this order. That gain is 25.5% of the cooled state's energy. In that state the Cu2–Fe2 pairs at 3.13 Å that are opposed in this order have a mean cosine of +0.91, and the Fe1–Fe2 pairs at 5.11 Å that are parallel in this order have a mean cosine of −0.98.", "In a classical Monte Carlo (UppASD) the cooled state orders at 28 K, against 91 K in mean field. Since that state isn't the collinear order that was calculated, neither of its temperatures is given as a value.", "With the same couplings, quantum spins that all had one S would have mean-field and Curie–Weiss temperatures (S + 1)/S times as large as these classical ones. But the model's moments differ in size, and if the real spins do too, no such factor holds."]}, "run_times": {"this_property": ["r²SCAN+U single point, 24 runs (spin-polarised): from 22 s (37 atoms, 36 k-points) to 87 s (74 atoms, 12 k-points) on 16 vCPUs, summing to 17 min.", "UppASD, classical Heisenberg Monte Carlo temperature scan with the model's ground state (14 spins and 40 couplings per cell, supercells of some thousands of spins): 22 s on 16 vCPUs (Intel Xeon).", "Together these used 4.7 vCPU-hours."]}}